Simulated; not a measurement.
{"formula": "OsGa2", "space_group": "Fddd", "property": "refractive index and optical absorption", "method": {"name": "r²SCAN by independent particles, moved to HSE06's gap, without excitons, local fields, phonons or spin–orbit coupling", "program": "dft", "known_error": "In our tests on 54 crystals with direct gaps over 1.2 eV, it missed the refractive index measured below the gap by 3% on average, while Abbe numbers were about a quarter too high, and absorption near the edge was often only half the measured."}, "notes": ["If p, d or f levels of Os form a band edge, spin–orbit coupling mixes them, which can shrink the spread between polarisations.", "The onsets share the error of HSE06's gap. In our tests on 13 compounds of Ru, Rh or Os without moments, to which it gave under 2.3 eV, HSE06's gap was always wider than the measured one, by 0.35 eV on average.", "Coordinates of k are in the reciprocal axes of the conventional cell.", "The remaining notes are on the crystal's structure and ground state.", "In an intermetallic compound, boride, carbide or silicide of a transition metal, the gap in r²SCAN can be too wide as well as too narrow."], "caution": "Some of these results are doubtful; see the notes after them.", "values": {"refractive_index_at_long_wavelengths": 4.36, "electronic_permittivity": 19.0, "refractive_index_at_589_nm": 6.37, "refractive_index_at_589_nm_by_polarisation": {"along a": 6.76, "along b": 5.53, "along c": 6.78}, "birefringence_at_long_wavelengths": 0.24, "birefringence_at_589_nm": 1.244, "abbe_number": null, "onset_of_direct_absorption_at_1_per_μm_eV": 1.58, "onset_above_band_gap_eV": 0.29, "onset_of_direct_absorption_at_10_per_μm_eV": 1.91, "direct_absorption_at_589_nm_per_μm": 30, "efficiency_of_an_ideal_solar_cell_0.5_μm_thick_by_direct_absorption_percent": 23.4}, "structure": {"origin_choice": 2, "cell": {"a": 4.718, "b": 8.256, "c": 8.706}, "sites": [["Os", "8a", 0.125, 0.125, 0.125], ["Ga", "16f", 0.125, 0.4577, 0.125]], "relaxed_in": "r²SCAN", "starting_structure": "a calculated one from the Materials Project"}, "ground_state": {"method": "r²SCAN", "program": "dft", "energy_above_hull_meV_per_atom": 60, "magnetic_order": "none"}, "notes_on_the_results": {"notes": ["Every transition is moved up by 0.51 eV, which makes the least direct gap 1.58 eV, as in HSE06. The band gap in HSE06 is 1.29 eV, and without phonons nothing is absorbed between the two.", "The transition across r²SCAN's least direct gap, at the zone-boundary point k = (0.5, 0.5, 0.5), is allowed: its Kane energy 2|p|²/m is 1.05 eV, as a mean over polarisations (0.08 along a, 2.4 along b and 0.70 along c).", "Some polarisation reaches 1 per μm at 1.58 eV, and at 1.79 eV all of them do, a spread of 0.22 eV. By axis, it is first reached at 1.79 eV along a, 1.58 eV along b and 1.59 eV along c.", "Up to 9 eV, the mean ε₂, smoothed, has peaks of 29 at 2.3 eV and 22 at 6.5 eV.", "Light of 589 nm lies above the direct gap, so the index there is the real part of a complex one, which we haven't tested and which can change fast with the wavelength. The mean index doesn't rise from 656 nm to 486, where it is 5.81 and 4.24, so it has no Abbe number.", "Sunlight (AM1.5G) offers 36.2 mA/cm² above the band gap of 1.29 eV, of which a film 500 nm thick on a mirror, with no reflection at its front, absorbs 25.9 by direct transitions. With only the radiative loss of a perfect absorber with that gap, a film's efficiency would be 23.4%.", "Spin–orbit coupling, which is left out, narrows the least direct gap by 0.23 eV, and may move the onsets by as much.", "The remaining notes are on the crystal's structure and ground state.", "Learned potentials relaxed some other structures of this formula and put them higher, and DFT didn't calculate them, so one may still be lower."]}, "run_times": {"this_property": ["HSE06 single point with band energies (6 atoms, 6×6×6 k-mesh, bands at 5 k-points): 17 s on 16 vCPUs (AMD EPYC).", "r²SCAN single point with independent-particle optics, 2 runs (6 atoms, 360 k-points): 9 s (1 k-point for the optics, 19 empty bands) and 93 s (29 empty bands) on 4 vCPUs (AMD EPYC).", "Together these used 11 vCPU-minutes."]}}